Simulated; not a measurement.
{"formula": "C14H28Al4B2Br14N4", "space_group": "P-1", "property": "band gap", "method": {"name": "HSE06, without phonons or spin–orbit coupling, but for the values that name the coupling", "program": "dft", "known_error": ""}, "notes": ["Coordinates of k are in the reciprocal axes of the conventional cell."], "values": {"band_gap_eV": 3.63, "gap_type": "indirect, but nearly direct", "valence_top_at": "zone-boundary point k = (0, 0, 0.5)", "conduction_bottom_at": "zone-boundary point k = (0.5, 0, −0.5)", "least_direct_gap_eV": 3.64, "least_direct_gap_at": "zone-boundary point k = (0, 0, 0.5)", "band_gap_with_spin_orbit_eV": 3.63}, "structure": {"cell": {"a": 9.431, "b": 9.327, "c": 11.432, "alpha": 97.22, "beta": 92.41, "gamma": 93.23}, "sites": [["N", "2i", 0.0004, 0.3667, 0.2156], ["N", "2i", 0.152, 0.2916, 0.3373], ["H", "2i", 0.06, 0.2977, 0.9719], ["H", "2i", 0.0663, 0.4032, 0.6127], ["H", "2i", 0.0721, 0.8294, 0.9928], ["H", "2i", 0.0816, 0.4361, 0.8131], ["H", "2i", 0.0919, 0.5583, 0.5034], ["H", "2i", 0.1066, 0.1239, 0.9955], ["H", "2i", 0.1208, 0.5822, 0.9279], ["H", "2i", 0.1734, 0.2029, 0.4962], ["H", "2i", 0.2117, 0.5766, 0.7956], ["H", "2i", 0.2549, 0.0166, 0.2682], ["H", "2i", 0.2591, 0.0471, 0.1191], ["H", "2i", 0.2648, 0.3756, 0.4952], ["H", "2i", 0.3313, 0.2204, 0.4178], ["H", "2i", 0.3795, 0.1469, 0.2244], ["Al", "2i", 0.2626, 0.9811, 0.7092], ["Al", "2i", 0.4777, 0.6506, 0.2055], ["B", "2i", 0.0058, 0.4976, 0.5765], ["C", "2i", 0.0387, 0.2104, 0.0253], ["C", "2i", 0.0502, 0.3869, 0.3297], ["C", "2i", 0.0694, 0.2593, 0.1522], ["C", "2i", 0.1103, 0.5516, 0.833], ["C", "2i", 0.1664, 0.212, 0.2296], ["C", "2i", 0.2348, 0.2715, 0.4436], ["C", "2i", 0.2704, 0.0997, 0.2099], ["Br", "2i", 0.0635, 0.1089, 0.7148], ["Br", "2i", 0.2388, 0.6647, 0.1716], ["Br", "2i", 0.2487, 0.8093, 0.5464], ["Br", "2i", 0.3304, 0.8966, 0.8796], ["Br", "2i", 0.3833, 0.3261, 0.9492], ["Br", "2i", 0.4619, 0.1305, 0.6531], ["Br", "2i", 0.4744, 0.532, 0.6862]], "relaxed_in": "r²SCAN+rVV10", "starting_structure": "a measured one from the Crystallography Open Database"}, "ground_state": {"method": "r²SCAN+rVV10", "program": "dft", "energy_above_hull_meV_per_atom": 139, "band_gap_eV": 2.91, "magnetic_order": "none"}, "notes_on_the_results": {"notes": ["Spin–orbit coupling doesn't change the gap in r²SCAN on this structure, and so is taken not to change HSE06's."]}, "run_times": {"this_property": ["HSE06 single point with band energies (66 atoms, 6 k-points, bands at 6 k-points): 32 s on 32 vCPUs (Intel Xeon).", "r²SCAN single point, 2 runs (66 atoms): 13 s (12 k-points) and 31 s (40 k-points) on 16 vCPUs (Intel Xeon).", "r²SCAN single point with band energies, 2 runs (66 atoms, 12 k-points): 25 s (bands at 29 k-points) and 48 s (bands at 67 k-points) on 16 vCPUs (Intel Xeon).", "r²SCAN+SOC single point with band energies (66 atoms, 12 k-points, with a search for the band edges over many further k-points): 61 s on 16 vCPUs (Intel Xeon).", "Together these used 65 vCPU-minutes.", "Of these, the runs added for a study of the band edges with spin–orbit coupling (methods run: r²SCAN, r²SCAN+SOC) used 47 vCPU-minutes.", "A calculation may also rest on runs that weren't added for it."]}}